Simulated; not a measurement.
{"material": "amorphous SiO₂/largely crystalline HfO₂ with an oxide layer of 75% Li and 25% Dy", "family": "dipole layers between amorphous silica and largely crystalline hafnia", "design": {"dopant": "Li", "codopant": "Dy", "share": 25}, "added_cations_1e14_per_cm2": {"Dy": 1.81, "Li": 5.44}, "method": "Learned potentials made this structure. NEP89 quenched the two films, and PET-MAD relaxed them, and then, with every mass set to 25 u, melted the middle of the stack at 5000 K, held it at 3200 K for 4.5 ps, cooled it to 1400 K in 9 ps and then to 100 K, and relaxed it. r²SCAN in our DFT code at 500 eV (PAW, Γ point, dipole correction) then relaxed it for up to 12 steps, towards 0.12 eV/Å. Atoms tagged 0 stayed where the potentials put them, and those tagged 2 moved as one body. The undoped stacks' and crystalline oxides' values were calculated beforehand in our DFT code, with the same PAW files. A threshold shift is the vacuum step of a blank, which is the same stack with a layer of HfO₂, less this stack's. The learned potential is poor for open 4f shells, so it melted Y in place of Dy, and only the DFT relaxation tells the two apart. There Dy is trivalent, with its 4f electrons held in the core, so their levels are left out of the gap.", "check_against_measurements": "This method missed its check: for six elements, differences between mean shifts were 0.32 V off, where 0.25 was allowed and predicting no change gives 0.44. That supports a large change's direction, and not its size. The other quantities are unchecked. Measured with Dy alone, in other stacks: about −0.25 V from a 1 nm cap, of which an unknown share reached the interface (Van Elshocht et al., Journal of Vacuum Science and Technology B 27, 209, 2009). No measured shift was compared for Li.", "limits": "There is no silicon channel, gate metal or fixed charge, and the layer was put at the interface by hand. The potentials have no explicit long-range electrostatics. PET-MAD's energies favour large dipoles more than r²SCAN's do, so it probably exaggerates differences between layers. The slab's free faces can set its gap. The melt's height is fixed by an assumed volume for each oxide, which the added thickness mostly repeats.", "note": "This is one small glass. Its step scatters from glass to glass by 0.6 to 1.2 V, depending on the layer, so only the mean of many is a prediction. A state's shares are as our DFT code divides it among the atoms, and another division would give other shares.", "caution": "Some of these results are doubtful; see the notes after them.", "zero_of_the_shifts": "The blank only adds HfO₂ to HfO₂, which should shift nothing, yet its vacuum step lies 0.26 ± 0.05 V from that of the stack with no layer, for an unknown cause. So the zero of these shifts is unsure by about that much, and those from the blank were mostly more negative than the measured ones.", "threshold_shift_of_all_cells_V": {"mean": -0.707, "standard_error": 0.075, "cells": 128, "mean_from_the_stack_with_no_layer": -0.443}, "r2SCAN": {"vacuum_step_hafnia_less_silica_eV": -0.976, "slab_gap_eV": 3.699, "highest_filled_state_shares": {"Si": 0.04, "O": 0.94, "Hf": 0.0, "Li": 0.02, "Dy": 0.0}, "lowest_empty_state_shares": {"Si": 0.0, "O": 0.4, "Hf": 0.6, "Li": 0.0, "Dy": 0.0}, "threshold_shift_V": -0.802, "largest_force_left_eV_per_angstrom": 0.079, "dopants": {"Dy": {"effective_coordination_number": 4.25, "oxygen_bond_angstrom": 2.212, "share_of_its_oxygens_on_Si": 0.78, "share_of_its_oxygens_on_Hf": 0.56}, "Li": {"effective_coordination_number": 3.05, "oxygen_bond_angstrom": 1.982, "share_of_its_oxygens_on_Si": 0.68, "share_of_its_oxygens_on_Hf": 0.58}}, "Si_O_Si_bridges": 40, "oxygens_on_one_Si": 16, "O_O_bonds": 0}, "structure_from_the_learned_potentials": {"cell_angstrom": [10.5, 10.5, 28.0], "elements": "Si O O Si O O O O O O O O O O Si O O O O Si O Si O Si O O O Si O O Si O Si Si O O O O O Si O O Si Si Si Si Si O O O O O O Si Si O O O Si Si Si Si O O O O O O Si Si O O O O O Hf O O Hf Hf O O O Hf Hf O Hf O Hf O O Hf O O O O O O O O O O Hf Hf O Hf O Hf Hf Hf O O Hf O O O O O O O O Hf O O O O O O Hf O O Hf O Hf Hf O Hf O Hf Hf Hf O O O Li O Li O Li O O Dy O O Li Li Li Dy", "tags": "01100000110010110111111101010010011001101110101111100110110000110000011012222112121222122211122222122121112111112111221112112121122211112221212211111111111111", "positions_angstrom": [[5.218, 5.362, 8.056], [0.078, 9.972, 14.051], [8.601, 3.672, 9.338], [4.324, 3.213, 6.167], [1.137, 1.319, 5.983], [6.629, 0.207, 6.186], [0.399, 10.289, 8.137], [4.559, 6.758, 7.497], [5.388, 5.454, 14.166], [2.992, 2.199, 12.244], [2.836, 3.386, 5.525], [2.194, 7.564, 6.713], [9.179, 6.231, 10.059], [7.838, 1.337, 8.303], [1.566, 3.262, 9.415], [1.573, 9.98, 16.907], [4.456, 1.588, 6.296], [8.964, 8.964, 9.86], [5.31, 7.758, 12.854], [2.27, 1.165, 11.188], [5.54, 5.286, 9.645], [4.286, 9.909, 9.501], [3.416, 0.637, 10.143], [6.11, 4.234, 10.821], [0.028, 6.51, 5.565], [1.543, 0.068, 12.086], [10.154, 7.907, 7.718], [1.62, 9.661, 13.477], [5.563, 3.87, 5.291], [4.366, 4.037, 7.59], [3.268, 3.796, 11.727], [4.326, 9.26, 6.345], [7.028, 4.199, 5.993], [9.556, 4.941, 9.183], [1.627, 8.128, 12.947], [3.38, 8.829, 8.709], [7.637, 2.713, 6.201], [5.081, 9.192, 10.674], [2.355, 4.815, 12.448], [1.472, 2.885, 6.262], [6.586, 7.661, 15.216], [7.093, 7.54, 10.953], [6.163, 8.609, 11.765], [0.607, 7.782, 6.395], [5.325, 7.075, 14.314], [0.201, 0.11, 6.516], [8.7, 7.588, 10.792], [4.013, 7.417, 15.137], [0.953, 8.485, 9.993], [1.152, 1.946, 10.294], [0.417, 2.457, 15.538], [1.792, 2.91, 7.853], [9.182, 0.542, 6.204], [7.886, 6.827, 15.755], [7.858, 2.268, 9.635], [9.522, 5.233, 7.614], [6.296, 2.803, 9.943], [3.03, 3.63, 10.059], [10.381, 8.952, 8.95], [7.81, 1.194, 6.701], [5.103, 0.162, 6.737], [3.623, 8.076, 7.284], [9.389, 7.878, 12.245], [8.537, 1.5, 10.82], [5.194, 0.178, 8.345], [0.514, 9.245, 5.681], [6.644, 5.122, 7.288], [0.252, 3.848, 5.789], [9.777, 5.136, 6.027], [5.368, 4.195, 15.17], [0.56, 4.487, 9.612], [8.309, 4.967, 5.305], [8.377, 1.706, 16.669], [5.332, 8.451, 20.884], [5.333, 5.732, 20.7], [1.835, 6.987, 22.281], [1.834, 5.733, 20.7], [10.39, 1.714, 18.551], [8.844, 5.625, 18.593], [5.33, 1.731, 22.273], [9.269, 7.641, 15.437], [3.58, 0.438, 22.638], [3.517, 10.237, 19.082], [7.081, 9.569, 21.17], [0.082, 4.324, 21.187], [1.829, 3.206, 20.891], [9.686, 0.96, 15.282], [7.078, 2.879, 22.707], [8.829, 1.732, 22.276], [8.832, 3.21, 20.895], [7.126, 1.728, 18.802], [3.603, 3.559, 17.248], [5.048, 2.148, 17.551], [7.081, 8.133, 22.704], [1.825, 0.483, 20.686], [8.836, 5.738, 20.706], [8.828, 0.484, 20.687], [1.834, 8.454, 20.883], [10.468, 6.917, 18.226], [0.079, 2.878, 22.709], [5.33, 0.481, 20.686], [7.763, 6.894, 17.398], [3.582, 4.321, 21.18], [1.65, 0.492, 18.624], [0.167, 4.561, 19.09], [3.218, 8.804, 16.239], [3.583, 8.135, 22.702], [1.851, 5.985, 18.574], [7.049, 3.134, 17.337], [0.039, 7.181, 13.865], [1.259, 7.781, 15.51], [3.545, 4.704, 18.959], [5.332, 6.985, 22.282], [7.035, 9.776, 12.396], [2.817, 10.114, 14.46], [9.227, 9.929, 16.732], [7.078, 0.437, 22.643], [3.585, 5.69, 22.655], [4.862, 3.963, 11.812], [3.919, 3.4, 15.174], [2.682, 7.578, 17.824], [3.583, 9.57, 21.166], [7.124, 4.524, 18.999], [8.84, 1.643, 13.683], [7.083, 5.69, 22.66], [8.961, 4.167, 17.218], [8.833, 8.456, 20.892], [0.028, 9.677, 19.019], [0.321, 3.28, 17.361], [5.332, 3.206, 20.888], [0.09, 5.691, 22.663], [1.828, 1.731, 22.274], [2.232, 2.221, 17.772], [8.719, 0.486, 18.466], [0.117, 8.491, 16.981], [5.437, 4.644, 16.793], [0.084, 9.572, 21.168], [0.077, 0.437, 22.643], [8.835, 6.988, 22.288], [5.38, 0.387, 18.518], [7.081, 4.324, 21.185], [7.92, 5.426, 15.065], [3.58, 2.879, 22.704], [0.087, 8.134, 22.702], [6.546, 8.537, 17.267], [1.804, 4.703, 16.975], [5.419, 5.465, 18.801], [6.622, 3.175, 15.093], [1.883, 7.594, 11.167], [4.943, 9.638, 16.96], [7.063, 9.685, 18.911], [8.364, 3.958, 13.608], [10.287, 5.277, 13.699], [7.365, 4.499, 11.756], [1.416, 4.377, 13.931], [4.515, 2.401, 9.233], [3.511, 1.578, 14.201], [9.008, 10.458, 12.135]]}, "structure_after_r2SCAN": {"cell_angstrom": [10.5, 10.5, 28.0], "elements": "Si O O Si O O O O O O O O O O Si O O O O Si O Si O Si O O O Si O O Si O Si Si O O O O O Si O O Si Si Si Si Si O O O O O O Si Si O O O Si Si Si Si O O O O O O Si Si O O O O O Hf O O Hf Hf O O O Hf Hf O Hf O Hf O O Hf O O O O O O O O O O Hf Hf O Hf O Hf Hf Hf O O Hf O O O O O O O O Hf O O O O O O Hf O O Hf O Hf Hf O Hf O Hf Hf Hf O O O Li O Li O Li O O Dy O O Li Li Li Dy", "tags": "01100000110010110111111101010010011001101110101111100110110000110000011012222112121222122211122222122121112111112111221112112121122211112221212211111111111111", "positions_angstrom": [[5.218, 5.362, 8.056], [-0.202, 10.07, 13.918], [8.624, 3.658, 9.342], [4.324, 3.213, 6.167], [1.137, 1.319, 5.983], [6.629, 0.207, 6.186], [0.399, 10.289, 8.137], [4.559, 6.758, 7.497], [4.959, 5.536, 14.022], [2.835, 2.233, 12.177], [2.836, 3.386, 5.525], [2.194, 7.564, 6.713], [9.041, 6.245, 10.003], [7.838, 1.337, 8.303], [1.517, 3.336, 9.384], [1.081, 10.017, 16.724], [4.456, 1.588, 6.296], [8.916, 8.976, 9.787], [5.013, 7.737, 12.645], [2.12, 1.21, 11.102], [5.485, 5.299, 9.65], [4.204, 9.984, 9.469], [3.264, 0.701, 10.034], [6.042, 4.225, 10.801], [0.028, 6.51, 5.565], [1.354, 0.113, 11.968], [10.154, 7.907, 7.718], [1.335, 9.725, 13.363], [5.563, 3.87, 5.291], [4.366, 4.037, 7.59], [3.194, 3.82, 11.676], [4.326, 9.26, 6.345], [7.028, 4.199, 5.993], [9.52, 4.962, 9.177], [1.344, 8.175, 12.898], [3.38, 8.829, 8.709], [7.637, 2.713, 6.201], [4.986, 9.388, 10.696], [2.298, 4.902, 12.33], [1.472, 2.885, 6.262], [6.157, 7.759, 15.039], [6.92, 7.608, 10.798], [5.998, 8.613, 11.702], [0.607, 7.782, 6.395], [4.912, 7.15, 14.14], [0.201, 0.11, 6.516], [8.536, 7.612, 10.685], [3.584, 7.535, 14.916], [0.927, 8.46, 10.0], [1.024, 2.04, 10.24], [-0.134, 2.582, 15.308], [1.792, 2.91, 7.853], [9.182, 0.542, 6.204], [7.489, 6.944, 15.508], [7.818, 2.288, 9.612], [9.522, 5.233, 7.614], [6.258, 2.833, 9.875], [2.989, 3.663, 10.012], [10.381, 8.952, 8.95], [7.81, 1.194, 6.701], [5.103, 0.162, 6.737], [3.623, 8.076, 7.284], [9.166, 7.887, 12.157], [8.437, 1.503, 10.813], [5.194, 0.178, 8.345], [0.514, 9.245, 5.681], [6.644, 5.122, 7.288], [0.252, 3.848, 5.789], [9.777, 5.136, 6.027], [4.94, 4.27, 14.998], [0.552, 4.593, 9.591], [8.309, 4.967, 5.305], [7.955, 1.804, 16.525], [4.809, 8.521, 20.666], [4.81, 5.802, 20.482], [1.312, 7.057, 22.063], [1.311, 5.803, 20.482], [9.904, 1.784, 18.358], [8.362, 5.702, 18.376], [4.807, 1.801, 22.055], [8.87, 7.765, 15.204], [3.057, 0.508, 22.42], [3.006, 10.305, 18.852], [6.558, 9.639, 20.952], [-0.441, 4.394, 20.969], [1.306, 3.276, 20.673], [9.247, 0.982, 15.148], [6.555, 2.948, 22.489], [8.306, 1.801, 22.057], [8.308, 3.28, 20.676], [6.617, 1.796, 18.61], [3.105, 3.614, 17.031], [4.544, 2.206, 17.342], [6.558, 8.203, 22.485], [1.302, 0.553, 20.468], [8.313, 5.808, 20.488], [8.305, 0.554, 20.468], [1.311, 8.523, 20.665], [10.018, 6.986, 18.061], [-0.444, 2.948, 22.491], [4.807, 0.55, 20.467], [7.376, 6.994, 17.152], [3.058, 4.391, 20.962], [1.15, 0.573, 18.411], [-0.348, 4.614, 18.872], [2.78, 8.838, 16.119], [3.06, 8.205, 22.484], [1.378, 6.034, 18.365], [6.567, 3.205, 17.161], [-0.24, 7.191, 13.78], [0.857, 7.796, 15.455], [3.038, 4.721, 18.755], [4.809, 7.055, 22.064], [6.906, 9.662, 12.46], [2.486, 10.192, 14.384], [8.681, 9.968, 16.552], [6.555, 0.507, 22.424], [3.062, 5.76, 22.436], [4.798, 3.889, 11.781], [3.487, 3.471, 14.958], [2.333, 7.585, 17.706], [3.06, 9.64, 20.948], [6.632, 4.613, 18.78], [8.386, 1.583, 13.573], [6.56, 5.76, 22.442], [8.464, 4.284, 16.971], [8.31, 8.526, 20.674], [-0.481, 9.745, 18.803], [-0.19, 3.35, 17.152], [4.809, 3.275, 20.67], [-0.433, 5.761, 22.445], [1.305, 1.801, 22.056], [1.722, 2.269, 17.504], [8.214, 0.56, 18.274], [-0.394, 8.564, 16.829], [4.949, 4.72, 16.617], [-0.44, 9.642, 20.95], [-0.446, 0.506, 22.425], [8.312, 7.058, 22.07], [4.88, 0.451, 18.31], [6.558, 4.394, 20.967], [7.57, 5.58, 14.754], [3.056, 2.949, 22.485], [-0.436, 8.204, 22.484], [6.132, 8.655, 17.022], [1.311, 4.76, 16.756], [4.892, 5.529, 18.582], [6.227, 3.288, 14.971], [1.764, 7.464, 11.197], [4.509, 9.696, 16.772], [6.568, 9.752, 18.711], [8.219, 3.95, 13.584], [10.128, 5.28, 13.637], [7.296, 4.512, 11.722], [1.346, 4.5, 13.84], [4.448, 2.448, 9.197], [3.201, 1.601, 14.106], [8.819, 10.411, 12.075]]}, "notes_on_the_results": {"known_limit": "Where our DFT code holds a lanthanide's 4f shell in the core, it uses pslibrary's PAW files with an added f projector. That projector was set by agreement with VASP, so a repeat in VASP isn't wholly independent. "}, "run_times": ["melt and quench of 2 cells with the learned potential PET-MAD, 64 runs (158 atoms): 2,567 to 4,824 s each on 4 vCPUs (AMD EPYC, Intel Xeon).", "r²SCAN relaxation in our DFT code, 128 runs (158 atoms): 110 to 700 s each on 16 vCPUs (AMD EPYC, Intel Xeon).", "HSE06 single point in our DFT code, 4 runs (158 atoms): 462 to 659 s each on 16 vCPUs (AMD EPYC)."]}